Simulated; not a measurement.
{"formula": "GaAlO3", "space_group": "Pna2_1", "property": "point defect", "of": {"defect": "Ga vacancy", "site": ["Ga", "4a", 0.1848, 0.8421, 0.1862]}, "method": {"name": "HSE06 supercell at one k-point, with the atoms held where r²SCAN left them after a search in PBEsol, and corrected for its size", "program": "VASP 6.6.1, with our DFT code for the band gap and the permittivities, and pydefect 0.10.1 for the correction", "known_error": "This sort of defect wasn't checked systematically, but donors' levels deeper than 0.1 eV were 0.3 eV from measured ones on average, and anion vacancies' 0.5 eV; it binds localised holes less deeply than our study in r²SCAN, by up to 2 eV in the widest gaps."}, "notes": ["At a charge of −1 or above, the vacancy's holes can bond the anions around it in many ways. So further starting structures brought those anions together, or moved one towards the empty site. The most promising new structures, if any, were also relaxed in r²SCAN, and count where it finds them clearly lower. A still lower one isn't ruled out.", "Only the nearest neighbours are listed, so longer bonds may be left out.", "The remaining notes are on the crystal's structure and ground state.", "The gap in r²SCAN is typically 20 to 30% too narrow, by our tests."], "caution": "Some of these results are doubtful; see the notes after them.", "structure": {"cell": {"a": 4.94, "b": 8.513, "c": 9.063}, "sites": [["Ga", "4a", 0.1811, 0.1495, 0], ["Ga", "4a", 0.1848, 0.8421, 0.1862], ["Al", "4a", 0.1787, 0.4659, 0.2016], ["Al", "4a", 0.1888, 0.1576, 0.4093], ["O", "4a", 0.0175, 0.6793, 0.0592], ["O", "4a", 0.0301, 0.3359, 0.0597], ["O", "4a", 0.0372, 0.0126, 0.5605], ["O", "4a", 0.1491, 0.8308, 0.8223], ["O", "4a", 0.1511, 0.5073, 0.7909], ["O", "4a", 0.1685, 0.155, 0.7954]], "relaxed_in": "r²SCAN", "starting_structure": "a calculated one from the Materials Project"}, "values": {"host_band_gap_eV": 5.28, "stable_charges": null, "transition_levels": [{"charges": "+3/+1", "above_valence_band_eV": null, "below_conduction_band_eV": null}, {"charges": "+1/-1", "above_valence_band_eV": null, "below_conduction_band_eV": null}, {"charges": "-1/-2", "above_valence_band_eV": 1.66, "below_conduction_band_eV": 3.63}, {"charges": "-2/-3", "above_valence_band_eV": 2.43, "below_conduction_band_eV": 2.85}]}, "ground_state": {"method": "r²SCAN", "program": "our DFT code", "energy_above_hull_meV_per_atom": 30, "magnetic_order": "none"}, "notes_on_the_results": {"notes": ["Charges from +3 to −3 were calculated, in a supercell of 80 atoms whose images lie 9.8 Å apart. There, at one mean-value k-point, away from Γ, VASP relaxed 57 defect structures with PBEsol, and then, with r²SCAN, the best at each charge that the defect held. A relaxation stops, often at its first step in the second functional, once it is predicted to gain under 4 meV more in the first or 8 meV in the second, and that gain is counted. One that runs out of steps may have up to 50 meV left. The size correction (after Kumagai and Oba) uses a static permittivity of 13.6 to 15.5 by axis. Of two sites it is on the one that is lowest at a charge of −3, by 0.35 eV in PBEsol. Its other charges were started only there, and on another site its levels may differ.", "VASP then ran HSE06 on five of the defect's structures and on the perfect cell, with the atoms held. Those are the states that were stable in r²SCAN or might become so, and the hybrid hasn't tested any other charge. The valence-band top is the perfect cell's highest level, moved by r²SCAN's step from its k-point to the true top, and the gap of 5.3 eV is HSE06's by our DFT code.", "As the Fermi level rises through the gap, the defect's charge seems to go from +3 to +1, then −1, then −2, then −3. (+3/+1) isn't settled, and came out 0.44 eV above the valence-band top and 4.84 eV below the conduction-band bottom. It takes more than one electron at once, and there the charge +2 lies at most 0.44 eV higher (which is what a free hole adds to the charge of +1), so the size of any negative U isn't known. (+1/−1) isn't settled: at a charge of 0, its hole might trap itself in so polar a crystal, and no distortion that would trap it was calculated. Whatever that state's energy, the charges +1 and −1 cross 1.38 eV above the valence-band top and 3.90 eV below the conduction-band bottom, so the acceptor level is at least that deep. The charge of +1 may not be stable at all, since the state at a charge of 0 may lie lower. (−1/−2) lies 1.66 eV above the valence-band top and 3.63 eV below the conduction-band bottom. (−2/−3) lies 2.43 eV above the valence-band top and 2.85 eV below the conduction-band bottom.", "Counting from the valence-band top, the study from r²SCAN's energies, in the same gap, has (+3/+1) at 0.38 eV; (+1/−2) unsettled at 1.19 eV; (−2/−3) at 3.13 eV. That study's energy at a charge of −2 isn't plain r²SCAN's, whose self-interaction tends to spread a carrier. The trapped hole's energy is taken from its orbital, as calculated in the same structure without that carrier. Not all of that study's levels are settled.", "At a charge of −3, its 6 nearest O (at first 1.88 to 2.01 Å away) move about 0.15 Å outwards. At a charge of −2, with one unpaired electron and 80% of the atoms' spin on one O, its 6 nearest O (at first 1.88 to 2.01 Å away) move about 0.15 Å outwards. At a charge of −1, one O atom nearby moves 1.0 Å, and then has 1 O at 1.51 Å. At a charge of +1, one O atom nearby moves 1.8 Å, into the empty site, and then has 2 O at 1.39 to 1.59 Å. At a charge of +3, one O atom nearby moves 1.9 Å, into the empty site, and then has 2 O at 1.48 Å, while one other O atom moves 1.0 Å, and 5 atoms have between them formed 3 O–O bonds of 1.47 to 1.50 Å.", "At a charge of +3, HSE06 leaves a force of 1.5 eV/Å, net of any in the perfect cell, on an atom, so that state might gain up to some tenths of an eV by relaxing. With self-interaction taken out, the study in r²SCAN traps a hole 3.13 eV from the valence-band top, at a charge of −2. Methods can differ by half an eV or more on such a carrier, even on one structure.", "The study in r²SCAN has these doubts, which the hybrid hasn't tested. With the Fermi level at the valence-band top, Al on Ga's site and a distant vacancy of Al together cost 2.4 eV less, so there this vacancy may turn into such a pair.", "HSE06 often makes so wide a gap too narrow, by a few tenths of an eV or, in the widest, by over 2 eV, so levels may lie further from one edge or both than is given, and one just inside the true gap may be missed.", "Another form of this crystal is 3 meV per atom lower, so this one may be unstable to a distortion that this supercell can't hold."]}, "run_times": {"this_property": ["Our DFT code, r²SCAN single point (40 atoms, 24 k-points): 20 s on 4 vCPUs (AMD EPYC).", "Our DFT code, HSE06 single point with band energies (40 atoms, 16 k-points, bands at 1 k-point): 2.2 min on 16 vCPUs (AMD EPYC).", "Our DFT code, r²SCAN single point with band energies (40 atoms, 54 k-points, bands at 4 k-points): 14 s on 16 vCPUs (AMD EPYC).", "Our DFT code, r²SCAN DFPT Γ-point phonons, permittivity and Born charges with their ground state (40 atoms, 24 k-points, further k-points of its own for the field's response): 2.5 min on 16 vCPUs (AMD EPYC).", "pydefect, finite-size charge corrections, 78 runs: 1 to 4 s each on 4 vCPUs, summing to 3.0 min.", "Its runs, timed or not, include those on the perfect crystal, and the semilocal search for the defect's structures."]}}